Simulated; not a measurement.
{"formula": "PuRu2Si2", "space_group": "I4/mmm", "property": "orbital make-up of the electronic states", "method": {"name": "r²SCAN, with Löwdin's projections of the states", "program": "our DFT code", "known_error": "In our tests on 61 crystals, our DFT code and VASP agreed within 0.05 eV on a centre and 1 point on a share nine times in ten, but another choice of orbitals often changes a share by 10 to 60% of itself, and typically moves a centre by 0.1 eV, or by 0.3 for an early metal's d and 0.7 for a metal's p."}, "notes": ["Our DFT code projects the states on free atoms' orbitals, made orthogonal by Löwdin's method, and our own script averages over energy, so counts and shares are approximate.", "A shell's centre is the mean energy of the middle 80% of its filled states, over all its element's atoms, and its marks are the means around their 10% and 90% points. Its count includes its share of the bonds, so a formally empty shell has one too.", "Energies are from the Fermi level, and states are counted down to −12 eV, or −17 for Pu 6d and Si 3p. A shell may have gaps between its marks, so its centre is a mean and needn't be a level. Weight in a distant band can pull a mark far out, and the centre too.", "In reality the 5f states of Pu are much changed by spin–orbit coupling and by correlation, which are left out, so their figures are only a rough guide.", "Densities of states are of both spins, and are converged to about 5%, except beside narrow peaks and in dips. Those at the Fermi level are averaged over about 0.1 eV, so beside a steep edge they take in its tail.", "The rest of the states lies in shells that aren't named, such as most elements' outer s, or in no orbital, as between the atoms. Most metals' empty p shells aren't projected on, so their neighbours' counts and shares take in part of that weight.", "The d shell of Pu is wide enough to take in part of the neighbours' states, so its weight in the filled states and at the Fermi level can be too high.", "The remaining notes are on the crystal's structure and ground state.", "A partly filled 5f shell has several states in r²SCAN, and a calculation can end in one that is up to 0.1 eV per atom above the lowest, with another gap and another ranking of the magnetic orders. In our tests, r²SCAN's volumes for metals with moments on plutonium ran from 6% too small to 10% too large.", "The ground state's moments on plutonium are the spins alone, without the orbital moments that spin–orbit coupling brings. The real moments on plutonium, and their order, may be quite different, and in many such metals they vanish.", "DFT can miss strong correlation in the 5f bands of plutonium, so the real states at the Fermi level may be quite different.", "r²SCAN can give a metal moments that are too large, or that the real one lacks, and can choose the wrong order."], "caution": "The crystal's structure or ground state is in some doubt; see the notes after the results.", "values": {"filled_shells": {"Pu 6d": {"electrons_per_atom": 2.4, "centre_eV": -3.4, "lower_mark_eV": -8.6, "upper_mark_eV": -0.5}, "Pu 5f": {"electrons_per_atom": 5.2, "centre_eV": -1.12, "lower_mark_eV": -2.3, "upper_mark_eV": -0.5}, "Ru 4d": {"electrons_per_atom": 7.5, "centre_eV": -2.56, "lower_mark_eV": -5.1, "upper_mark_eV": -0.8}, "Si 3p": {"electrons_per_atom": 2.6, "centre_eV": -3.53, "lower_mark_eV": -5.8, "upper_mark_eV": -1.1}}, "states_at_the_fermi_level_per_eV_per_atom": 0.45, "mean_states_per_eV_per_atom_in_ranges_from_the_fermi_level": {"−1.5 to 0 eV": 1.23, "−0.3 to 0 eV": 0.52, "0 to 0.3 eV": 0.58, "0 to 1.5 eV": 0.62}, "shares_at_the_fermi_level_percent": {"Ru 4d": 34, "Pu 5f": 23, "Pu 6d": 19, "Si 3p": 16, "the rest": 9}, "states_at_the_fermi_level_per_eV_per_atom_of_its_element": {"Pu 6d": 0.42, "Pu 5f": 0.51, "Ru 4d": 0.38, "Si 3p": 0.18}}, "structure": {"cell": {"a": 4.176, "c": 9.67}, "sites": [["Pu", "2a", 0, 0, 0], ["Ru", "4d", 0, 0.5, 0.25], ["Si", "4e", 0, 0, 0.3666]], "relaxed_in": "r²SCAN", "starting_structure": "a calculated one from the Materials Project"}, "ground_state": {"method": "r²SCAN", "program": "our DFT code", "energy_above_hull_meV_per_atom": 0, "magnetic_order": "antiferromagnetic"}, "notes_on_the_results": {"notes": ["Within 1.5 eV of the Fermi level the density of states, per eV and atom and averaged over about 0.1 eV, is highest (1.75) at the lower end of that range. Within 1.5 eV of the Fermi level it is lowest (0.34) at +1.40 eV.", "The remaining notes are on the crystal's structure and ground state.", "In its magnetic order, a distortion strains the crystal by up to 0.3%, which is averaged out in the structure that is given.", "Spin–orbit coupling takes the ground state's density of states at the Fermi level from 0.45 to 0.66 per eV per atom. So large a change may come from a sharp peak, and is then unreliable."]}, "run_times": {"this_property": ["Our DFT code, r²SCAN single point with density of states (10 atoms, 9×9×9 k-mesh, 17×17×17 k-mesh for the density of states, spin-polarised): 3.8 min on 16 vCPUs (AMD EPYC)."]}}